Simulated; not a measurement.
{"material": "amorphous As₂₁In₁₇Ag₅Se₅₇", "nominal_atomic_percent": {"Ag": 5.0, "As": 21.0, "In": 17.0, "Se": 57.0}, "how_its_cells_were_made": "The learned potential PET-MAD-S 1.6 cooled 6 melts of about 100 atoms (starting temperature 1100 to 1300 K) at 8.4 to 10 K/ps, under 1 GPa and with its pressure corrected to DFT's, to 45% of their starting temperature, and then to 300 K in a few ps. VASP, in r²SCAN+rVV10 without spin, then relaxed each glass's atoms and volume at 0 K. The melts were cooled under a load, which was chosen to bring six trial glasses near their measured densities. So fast a quench leaves more disorder than a real glass has, and the composition may really crystallise or unmix.", "cell": "Number 5 of 6. One cell's values scatter about the glass's.", "atoms_in_the_cell": {"Ag": 5, "As": 20, "In": 17, "Se": 56}, "structure": {"method": "A learned potential's quench, last relaxed in r²SCAN+rVV10 by our DFT code.", "cubic_cell_side_angstrom": 13.884, "positions_angstrom": {"Ag": [[5.01, 3.88, 4.98], [8.29, 1.8, 5.49], [6.27, 7.72, 2.76], [7.02, 1.83, 0.77], [2.42, 4.27, 12.01]], "As": [[10.91, 10.11, 3.5], [5.92, 3.6, 2.38], [12.26, 8.96, 10.96], [0.59, 12.85, 11.57], [6.19, 12.95, 8.06], [1.74, 7.1, 6.37], [8.63, 5.52, 0.53], [3.31, 0.7, 0.11], [11.13, 1.55, 9.24], [11.91, 11.86, 6.24], [0.4, 1.37, 10.71], [1.76, 11.43, 6.83], [2.91, 13.58, 3.97], [1.16, 8.92, 0.34], [8.24, 13.36, 11.41], [4.99, 0.36, 10.88], [7.13, 0.79, 9.64], [5.78, 5.01, 9.21], [13.33, 0.72, 8.48], [7.19, 11.23, 2.34]], "In": [[8.61, 6.5, 5.67], [9.44, 4.3, 8.35], [10.36, 13.71, 1.74], [12.05, 8.85, 8.31], [2.59, 1.08, 7.53], [0.05, 4.68, 8.78], [5.73, 10.23, 10.95], [9.65, 9.62, 13.24], [11.76, 7.35, 1.5], [2.53, 6.27, 3.31], [5.37, 8.52, 6.37], [5.68, 13.37, 4.9], [0.56, 2.05, 2.01], [8.58, 7.26, 10.3], [2.93, 7.03, 9.79], [11.05, 3.35, 2.89], [3.67, 10.4, 2.84]], "Se": [[12.18, 7.2, 4.06], [1.1, 13.59, 5.6], [5.17, 5.43, 1.02], [0.99, 4.61, 4.57], [4.74, 6.5, 4.62], [9.85, 12.26, 3.84], [2.79, 12.7, 12.5], [2.71, 5.25, 7.52], [3.15, 7.94, 13.17], [3.19, 9.46, 11.28], [7.86, 4.62, 10.48], [7.87, 13.13, 6.3], [10.67, 10.75, 11.1], [13.66, 4.5, 2.53], [2.01, 12.32, 2.21], [5.98, 13.35, 2.3], [2.84, 8.82, 7.78], [13.5, 13.18, 13.71], [10.89, 4.67, 0.56], [9.13, 7.75, 1.34], [11.27, 0.23, 13.21], [10.49, 2.3, 7.05], [11.83, 10.12, 1.2], [9.93, 6.89, 8.01], [10.85, 7.18, 11.74], [6.03, 12.53, 12.35], [12.4, 1.03, 3.2], [13.34, 6.81, 7.17], [5.03, 1.99, 12.72], [5.55, 9.73, 1.2], [10.33, 10.19, 6.85], [13.81, 6.97, 13.88], [2.84, 5.34, 0.86], [10.89, 5.35, 4.77], [2.5, 2.22, 10.01], [8.5, 11.83, 0.43], [6.87, 10.69, 8.67], [2.84, 12.51, 8.66], [1.51, 2.19, 13.44], [4.88, 1.62, 6.39], [0.75, 6.04, 10.84], [7.28, 8.55, 12.18], [7.79, 5.06, 2.76], [7.48, 4.29, 6.38], [11.64, 3.75, 10.1], [8.71, 1.41, 12.67], [7.64, 8.73, 4.99], [4.61, 5.61, 11.24], [6.13, 7.37, 8.71], [0.2, 2.56, 7.17], [13.06, 10.71, 4.43], [1.63, 8.69, 2.81], [13.5, 11.24, 8.05], [4.48, 10.9, 5.27], [2.83, 1.94, 3.26], [8.85, 1.81, 2.79]]}}, "density": {"method": "The volume that VASP's r²SCAN+rVV10 gave after the learned potential's quench.", "known_error": "It was about 4% under the measured density in 32 chalcogenide glasses and films.", "g_per_cm3": 5.22}, "thermal_conductivity": {"method": "Calculated by the harmonic theory of Allen and Feldman, in r²SCAN+rVV10 without spin, by our plane-wave PAW DFT code. That relaxed the cell's atoms again at its volume, to 0.003 eV/Å, and found its force constants by perturbation theory, at 420 eV and Γ. They were interpolated to 4×4×4 wavevectors. The long-ranged forces of the Born charges are left out in this cell, where the filled and empty levels at that k-point, which may be a defect's, lie within 0.5 eV, and the levels there are smeared by 0.05 eV. A mode's diffusivity sums its couplings to the others by the heat flux, and we gave that sum's delta function a Gaussian's standard deviation of 0.39 meV, which is four spacings of the lower half of the modes. The modes have Bose–Einstein statistics, and the structure is frozen at every temperature. Anharmonicity, the long free paths of sound waves, any electrons' heat and a film's interfaces are left out.", "known_error": "It usually reads low, and it failed its check on changes. For about 35 chalcogenide glasses and films at room temperature, it gave a median of about 0.75 of the measured value, and 0.6 to 1.15 for eight in ten. Most bulk selenides read about 0.7, as did Ge₂Sb₂Te₅, the best-measured film, while one laboratory's films and two Te-rich glasses mostly read high. It followed the changes among bulk Ge–Ga–Se glasses, but among like tellurides it did worse than assuming none. Other temperatures are unchecked, and many such glasses soften or crystallise below 600 K.", "at_300_k_w_per_m_k": 0.178, "along_x_y_and_z_at_300_k_w_per_m_k": [0.191, 0.165, 0.177], "by_temperature_w_per_m_k": {"100 K": 0.16, "150 K": 0.17, "200 K": 0.174, "250 K": 0.176, "300 K": 0.178, "400 K": 0.179, "500 K": 0.179, "600 K": 0.18}}, "run_times": ["r²SCAN+rVV10 relaxation, perturbation theory and Allen–Feldman sums in our DFT code (98 atoms): 3,805 s on 16 vCPUs (AMD EPYC)."]}